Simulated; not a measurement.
{"formula": "Cs4PdAs2S8", "space_group": "P-1", "property": "spin–orbit splittings at the band edges", "method": {"name": "r²SCAN with spin–orbit coupling", "program": "dft", "known_error": "In our tests on 11 semiconductors with no atom heavier than tellurium, r²SCAN's split-off energies were typically 5% under the measured ones (in Carrier and Wei, arXiv:cond-mat/0403409), while its gaps are usually too narrow, and its spin splittings have had only one test against measurement (Sakano et al., arXiv:1205.3005)."}, "notes": ["The bands, and so the gap, were made self-consistent with spin–orbit coupling, with no atom moved.", "The crystal has an inversion, which with time reversal keeps every level twofold, so no band's spins are split.", "Coordinates of k are in the reciprocal axes of the conventional cell.", "The remaining notes are on the crystal's structure and ground state.", "The gap in r²SCAN+rVV10 is typically 20 to 30% too narrow, by our tests."], "structure": {"cell": {"a": 7.005, "b": 7.275, "c": 9.57, "alpha": 88.55, "beta": 73.09, "gamma": 83.02}, "sites": [["Cs", "2i", 0.3048, 0.3044, 0.1201], ["Cs", "2i", 0.2932, 0.7586, 0.4796], ["Pd", "1a", 0, 0, 0], ["As", "2i", 0.1523, 0.2629, 0.7293], ["S", "2i", 0.152, 0.8087, 0.1488], ["S", "2i", 0.2111, 0.2542, 0.4976], ["S", "2i", 0.2217, 0.5133, 0.8026], ["S", "2i", 0.3019, 1.0163, 0.8144]], "relaxed_in": "r²SCAN+rVV10", "starting_structure": "a guess, made by putting other elements into another crystal's structure, and relaxing or resizing it with learned potentials"}, "values": {"r²SCAN_gap_without_the_coupling_eV": 2.04, "r²SCAN_gap_with_the_coupling_eV": 2.03, "valence_top_at": "Γ", "conduction_bottom_at": "zone-boundary point k = (0.5, 0, 0)", "valence_spin_splitting_meV": 0, "valence_spin_splitting_coefficient_α_eV_Å": 0, "conduction_spin_splitting_meV": 0, "conduction_spin_splitting_coefficient_α_eV_Å": 0}, "ground_state": {"method": "r²SCAN+rVV10", "program": "dft", "energy_above_hull_meV_per_atom": 0, "magnetic_order": "none"}, "notes_on_the_results": {"notes": ["Without the coupling, neither edge is a threefold level that lies clear of the other bands, so no split-off energy is given."]}, "run_times": {"this_property": ["r²SCAN single point (15 atoms, 24 k-points): 19 s on 4 vCPUs (Intel Xeon).", "r²SCAN single point (15 atoms, 96 k-points): 16 s on 16 vCPUs (AMD EPYC).", "r²SCAN single point with band energies, 2 runs (15 atoms, 24 k-points): 11 s (bands at 44 k-points) and 17 s (bands at 91 k-points) on 16 vCPUs (AMD EPYC).", "r²SCAN+SOC single point with band energies (15 atoms, 24 k-points, with a search for the band edges over many further k-points): 24 s on 16 vCPUs (AMD EPYC).", "Together these used 19 vCPU-minutes."]}}